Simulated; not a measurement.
{"step": "Ni(EtCp)2* + H* → Ni(EtCp)* + EtCpH*", "abbreviations": {"EtCpH": "1-ethylcyclopentadiene, C7H10", "EtCp": "ethylcyclopentadienyl, C7H9"}, "face": "Ni₂Al₃(10-11)", "about": "Part of a network of reactions for the thermal atomic layer deposition of Ni2Al3 on itself. The slab was cut from the crystal at rev-vdW-DF2's lattice (a = 4.023, c = 4.895 Å), and is 8.5 Å thick, with its lowest 56% of atoms held and Al outermost. In rev-vdW-DF2 it had the lowest surface energy of 27 endings of 9 low-index faces that aren't polar, each in its smallest cell, at chemical potentials midway between those of the film's equilibria with its two neighbouring solids. In rev-vdW-DF2's tests of this slab with Cl, CO and an adatom, a finer k-mesh than the energies' moved an energy of adsorption by up to 0.01 eV (0.9%), a wider cell (where the site was the same) by 0.01 eV (0.9%), and more held layers by 0.04 eV (2.9%), where the percentages are of those energies' mean size.", "method": "Plane-wave PAW DFT in our DFT code. rev-vdW-DF2 made the structures and vibrations, from starts that learned potentials proposed, and r²SCAN+rVV10, optB88-vdW and RPBE are single points on those structures. optB88-vdW is close kin to rev-vdW-DF2, so their agreement shows little, and RPBE has no dispersion, so it binds large fragments too weakly. A star marks what is adsorbed. Each fragment is alone in its cell on a clean face, where a film that grows is crowded and rough. Energies are electronic, with no zero-point energy unless they say so. The slab is Al96Ni48, with its lowest 80 atoms held, in a cell of 1.93 nm² by 30 Å, with a dipole correction. Its k-mesh is 2×2 shifted for structures and 3×3 for energies, which are extrapolated from a Gaussian smearing of 0.2 eV. Each energy had a search for lower electronic states. rev-vdW-DF2's also tested for a magnet, and the other methods have spin only where it found one. Wavenumbers are with the slab held still, so by the reduced mass the stretch of a bond to one of its atoms is too low, by up to about half where that atom is much the lighter. Reactants and products are each at their lowest found, and apart, from runs that aren't among those timed here. For a metal complex that any cycle doses, a whole silane, H2, O2, O3 and N2O, that is only among the forms in which it lands from the gas. Atoms count as bonded within 1.22 times the sum of their covalent radii plus 0.1 Å, and hollows of different stacking aren't told apart.", "search": "The learned potential PET-MAD began 64 scans, and refined the lowest. Another learned potential climbed from 32 copies of the lowest tops. DFT tried 3 of the lowest paths, and a lower one may exist. Moves between sites and conformers are taken to be faster than the step. One calculator jumped between all these structures, which is the likely cause of any warning on its trajectory's energy.", "known_errors": ["Against 15 barriers of small molecules on Ru, Rh, Ir and NiAl, derived from measurements (three are those of functionals that match molecular beams, one of them RPBE), the mean absolute error was 0.41 eV (46% of the mean size) in rev-vdW-DF2, 0.50 (55%) in r²SCAN+rVV10, 0.35 (39%) in optB88-vdW and 0.16 (18%) in RPBE. On average rev-vdW-DF2 put the 7 from the gas 0.56 eV (77%) too low, the 5 splittings on the surface 0.29 eV (31%) too low and the 3 recombinations 0.28 eV (22%) too high. In rev-vdW-DF2, 29 differences between them of over 0.2 eV (0.87 on average) were 58% off, and 86% had the right sign. So rev-vdW-DF2 missed our pass mark (0.2 eV and 25%, with differences under 50% off and 85% right in sign). RPBE met it. Trends between faces are barely tested. No measured case had a halogen, a precursor or a large ligand, or was on Mo or a silicide.", "In all 26 whole reactions that were checked against tabulated enthalpies (of metal halides, carbonyls and RuO₄), all four methods put the way from the gaseous precursor to the film too far uphill, by a mean 1.6 to 1.9 eV a molecule (47% to 57% of the mean size). Their spread doesn't show this error, and how it's shared among the steps is unknown.", "A random 162 steps were searched again on PET-MAD alone, about three times as hard and from another seed. In rev-vdW-DF2 its top was over 0.1 eV lower (about 14% of a typical barrier) in 24, and that much higher in 11. Only 10 of the lower ones were converged saddles that lead to the products, and those were at most 0.5 eV lower.", "As a test of the program alone, VASP made r²SCAN+rVV10 single points on the same structures for 1099 steps of smaller fragments without spin. Its barriers differed from our DFT code's by a mean 0.004 eV (0.6% of their mean size), and by at most 0.03."], "outcome": "On the lowest proposed path DFT couldn't converge this step's saddle, so the barrier is only an estimate, which may be too high or too low. The top is no stationary point: DFT relaxed it with its reacting coordinates held where PET-MAD's path was highest, and with springs on any other bond within the adsorbate that was about to part. ", "reaction_energy_eV": {"rev-vdW-DF2": -2.98, "r²SCAN+rVV10": -3.18, "optB88-vdW": -2.92, "RPBE": -2.53, "range": "0.65 eV, 22% of their mean size (0.26 eV without RPBE)", "signs": "agree"}, "in_rev-vdW-DF2": {"apart": {"Ni(EtCp)2*": "C to 1 Al (×2)", "H*": "H to 1 Al", "Ni(EtCp)*": "Ni to 4 Al", "EtCpH*": "C to 1 Al (×4)"}, "at_the_top": {"bonds_to_the_slab_Å": {"C10–Al(s)": [2.09], "C12–Al(s)": [2.06], "H34–Al(s)": [1.74, 1.81]}, "own_bonds_Å": {"C2–C6": 1.53, "C6–C9": 1.5, "C9–C10": 1.48, "Ni1–C12": 2.1, "C10–C12": 1.53, "Ni1–H13": 1.63, "C12–H13": 1.2, "Ni1–C14": 1.98, "C12–C14": 1.49, "C9–C16": 1.37, "C14–C16": 1.45, "C18–C22": 1.53, "Ni1–C25": 2.12, "C22–C25": 1.5, "Ni1–C26": 2.12, "C25–C26": 1.44, "Ni1–C28": 2.09, "C26–C28": 1.42, "Ni1–C30": 2.07, "C28–C30": 1.44, "Ni1–C32": 2.12, "C25–C32": 1.43, "C30–C32": 1.43}, "bader_charge_e": -2.1, "bader_charges_e": {"Ni1": 0.5, "C2": 0.03, "C6": 0.05, "C9": -0.05, "C10": -0.53, "C12": -0.62, "C14": -0.14, "C16": -0.05, "C18": 0.03, "C22": 0.07, "C25": -0.1, "C26": -0.12, "C28": -0.11, "C30": -0.12, "C32": -0.12}, "work_function_eV": {"clean": 3.88, "with_it": 3.89}, "moment_of_the_cell_μB": 0.12, "largest_move_of_a_slab_atom_Å": 0.38, "wavenumbers_cm-1": "33 36 44 56 66 69 75 86 93 122 139 158 181 194 222 250 256 259 297 334 352 371 414 424 466 565 566 574 586 619 629 631 710 737 745 745 756 768 807 812 816 833 850 856 872 885 894 922 962 981 1003 1012 1025 1032 1041 1043 1050 1054 1061 1115 1192 1217 1218 1237 1244 1253 1260 1281 1292 1329 1340 1346 1355 1361 1388 1393 1406 1416 1428 1443 1445 1452 1453 1525 2106 2869 2892 2899 2910 2919 2929 2947 2950 2980 2991 3005 3010 3099 3120 3129 3137 3147"}}, "notes": ["Ni(EtCp)2* is taken as it lands from the gas, with no full bond from its Ni to the slab. A form with one may be much lower, and may be the one in which it lands on another face.", "Whatever has over nine atoms other than H is in a wider cell than the rest. Each energy is taken against its own cell's clean slab."], "run_times": ["a search for a fragment's poses with the learned potential PET-MAD (177 atoms): 2,624 s on 16 vCPUs (Intel Xeon).", "a search for a step's saddles with the learned potential PET-MAD (178 atoms): 8,985 s on 16 vCPUs (AMD EPYC).", "rev-vdW-DF2 search for a saddle and its ends in our DFT code, with the learned potential PET-MAD choosing the steps (178 atoms): 15,940 s on 16 vCPUs (AMD EPYC).", "rev-vdW-DF2 relaxation of a slab in our DFT code (144 atoms): 128 s on 16 vCPUs (Intel Xeon).", "a run of our DFT code that needed more memory (144 atoms): 572 s on 16 vCPUs (Intel Xeon).", "rev-vdW-DF2 single point on a slab in our DFT code, with a search for lower electronic states, 2 runs (144 to 178 atoms): 409 to 515 s each on 32 vCPUs (AMD EPYC).", "r²SCAN+rVV10 single point on a slab in our DFT code, with a search for lower electronic states, 2 runs (144 to 178 atoms): 364 to 528 s each on 16 vCPUs (Intel Xeon).", "optB88-vdW single point on a slab in our DFT code, with a search for lower electronic states, 2 runs (144 to 178 atoms): 156 to 301 s each on 16 vCPUs (AMD EPYC, Intel Xeon).", "RPBE single point on a slab in our DFT code, with a search for lower electronic states, 2 runs (144 to 178 atoms): 268 to 380 s each on 16 vCPUs (Intel Xeon).", "rev-vdW-DF2 single point on a slab in our DFT code, with a search for lower electronic states (144 atoms): 91 s on 16 vCPUs (Intel Xeon).", "searches for saddles and their ends with a learned potential, and not DFT (178 atoms): 35 s on one shared H100.", "rev-vdW-DF2 force constants of an adsorbate by finite differences in our DFT code, 6 runs (178 atoms): 1,932 to 8,589 s each on 16 vCPUs (AMD EPYC, Intel Xeon)."]}